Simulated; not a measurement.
{"material": "amorphous Hf₉₂Si₈ oxide", "family": "amorphous high-κ oxides", "design": {"base": "Hf", "second": "Si", "second_percent": 8, "third": null, "third_percent": 0, "fourth": null, "fourth_percent": 0, "nitrogen": 0}, "nominal_atomic_percent": {"Hf": 30.67, "O": 66.67, "Si": 2.67}, "method": "One cell of this glass, which learned potentials quenched from the melt and DFT then relaxed. One cell's values scatter about the glass's. Springs kept the hot anions from pairing. So fast a quench leaves more disorder than a real glass has, and the composition may really crystallise or unmix. VASP then calculated the cells in r²SCAN+rVV10 at one k-point, without spin. A cell counts as relaxed if no force is over 0.15 eV/Å. A learned potential proposes how the ions follow a strain or a field, and directions in which it slides are pinned. That can leave one cell's modulus a fifth too high. The moduli are Voigt's averages, an upper bound. Neighbours are counted within 1.32 times the cation's usual distance to its three nearest anions, and their means are over the cations. The mean bond length averages each kind of bond's median. The formation energy is from the elements' crystals and molecules, whose runs had their own cutoff and k-meshes, with no correction. The electrons' responses are plain r²SCAN's. The spectrum is of independent electrons on a finer mesh, with the empty bands raised by HSE06's shift. Tauc's line is fitted where α is 30,000 to 200,000 per cm, and no gap is given where it ends well below the cells' lowest transitions. The index is at 633 nm, from ε∞ in a finite field, with that spectrum's dispersion.", "check_against_measurements": {"summary": "Against measurements on dense films and bulk glasses of oxides and oxynitrides, this method's mean error, and its root-mean-square error in a change, were: density 1% low and 5% (45 cases); Young's modulus 18% low and 21% (29 cases); index 1% high and 3% (34 cases); dielectric constant κ 3% low and 37% (76 cases); Tauc gap 13% low and 23% (31 cases, and 1 with no value). Over amorphous materials of all sorts, they were 1% high and 2% for 50 bond lengths, and 1% high and 13% for 53 coordination numbers. No formation energy or thermal conductivity was compared.", "properties": {"density": {"bar": "met", "least_change_taken_as_resolved": "12%"}, "Young's modulus": {"bar": "missed, with an error in a change of 21% (23% among films), against a bar of 11% and 64% for predicting no change", "least_change_taken_as_resolved": "26%"}, "refractive index": {"bar": "missed, with an error in a change of 4.1% among films, against a bar of 3.5% and 19% for predicting no change", "least_change_taken_as_resolved": "7%"}, "dielectric constant κ": {"bar": "missed, with an error in a change of 37% (45% among films), against a bar of 15% and 90% for predicting no change", "least_change_taken_as_resolved": "57%"}, "Tauc gap": {"bar": "missed, with an error in a change of 23%, against a bar of 9% and 39% for predicting no change", "least_change_taken_as_resolved": "26%"}, "mean bond length": {"bar": "missed, with an error in a change of 2.7% among films, against a bar of 2% and 22% for predicting no change", "least_change_taken_as_resolved": "4%"}, "mean coordination number": {"bar": "missed, with an error in a change of 13% (15% among films), against a bar of 10% and 69% for predicting no change", "least_change_taken_as_resolved": "17%"}}}, "atoms_in_the_cell": {"Hf": 31, "O": 66, "Si": 2}, "density_g_per_cm3": 9.212, "youngs_modulus_gpa": 157.545, "mean_coordination": 6.364, "mean_bond_length_angstrom": 2.095, "formation_energy_ev_per_atom": -3.683, "static_dielectric_constant": 17.893, "refractive_index": 2.076, "tauc_gap_ev": 5.56, "bulk_modulus_gpa": 138.647, "shear_modulus_gpa": 60.103, "electronic_dielectric_constant": 4.187, "hse06_gap_between_levels_at_gamma_ev": 5.302, "failures": [], "structure_from_the_learned_potential": {"cubic_cell_side_angstrom": 10.662, "positions_angstrom": {"Hf": [[7.319, 6.093, 6.277], [2.118, 7.054, 4.802], [7.538, 4.443, 2.852], [7.528, 9.821, 6.773], [5.635, 7.517, 8.913], [0.545, 9.82, 7.392], [3.946, 1.655, 2.339], [10.636, 2.525, 1.896], [10.421, 4.619, 4.602], [2.606, 4.495, 2.332], [9.155, 0.924, 9.857], [1.628, 9.397, 1.902], [3.521, 4.51, 8.446], [2.314, 6.849, 10.616], [4.708, 4.249, 4.814], [1.894, 1.783, 4.988], [4.625, 9.976, 0.058], [8.14, 4.754, 9.202], [0.542, 4.248, 9.66], [4.199, 9.45, 4.37], [9.381, 8.124, 4.499], [6.883, 7.797, 2.07], [1.891, 1.303, 10.331], [10.624, 6.378, 7.331], [9.439, 1.534, 5.264], [10.017, 6.309, 1.607], [8.921, 8.375, 9.545], [4.118, 0.261, 7.558], [9.234, 10.527, 2.28], [5.251, 5.124, 0.504], [6.275, 2.177, 10.177]], "O": [[4.716, 9.294, 8.822], [0.015, 2.488, 10.44], [9.514, 4.313, 2.231], [10.091, 4.468, 8.062], [8.843, 1.587, 1.258], [2.464, 9.838, 7.471], [3.578, 8.049, 5.636], [10.37, 1.268, 3.467], [3.52, 6.077, 1.324], [0.44, 8.088, 5.926], [3.201, 1.583, 6.375], [6.922, 3.817, 0.761], [7.614, 8.033, 5.699], [3.069, 0.186, 1.192], [5.387, 8.581, 3.15], [8.136, 2.722, 9.346], [1.213, 5.536, 5.945], [1.695, 5.793, 8.817], [0.563, 0.381, 1.242], [3.423, 2.945, 3.91], [2.056, 2.532, 1.422], [9.162, 9.831, 0.288], [8.674, 3.534, 4.517], [5.559, 10.167, 6.222], [5.405, 1.067, 1.011], [8.513, 6.55, 3.114], [2.992, 8.682, 0.272], [2.234, 3.146, 9.187], [5.722, 1.87, 8.056], [0.549, 0.562, 5.974], [2.666, 0.356, 3.705], [3.347, 5.535, 4.009], [8.065, 9.104, 3.052], [4.959, 3.768, 9.588], [5.682, 6.585, 7.208], [4.242, 3.634, 1.54], [4.071, 6.225, 9.528], [10.588, 9.156, 3.102], [6.084, 3.012, 3.219], [1.214, 5.137, 0.842], [0.248, 2.951, 5.671], [8.596, 6.471, 8.065], [5.18, 0.674, 3.737], [6.666, 5.977, 9.86], [1.039, 3.606, 3.376], [5.991, 2.466, 5.555], [0.594, 0.401, 9.108], [7.817, 1.031, 3.945], [9.149, 10.128, 8.218], [7.26, 8.61, 8.417], [9.365, 6.141, 5.629], [6.483, 5.223, 4.659], [0.729, 7.74, 0.93], [0.044, 8.014, 8.619], [8.554, 7.428, 0.673], [3.717, 0.853, 9.504], [7.215, 4.093, 7.278], [5.899, 8.384, 0.359], [0.498, 6.348, 3.459], [7.146, 0.449, 9.834], [6.227, 5.878, 2.122], [9.098, 9.995, 5.498], [4.024, 4.331, 6.604], [7.97, 1.427, 6.757], [9.591, 5.266, 10.473], [2.621, 8.427, 3.332]], "Si": [[6.775, 2.524, 7.024], [6.379, 1.682, 4.121]]}}, "structure_relaxed_by_dft": {"cubic_cell_side_angstrom": 10.62, "positions_angstrom": {"Hf": [[7.295, 6.065, 6.265], [2.123, 7.018, 4.794], [7.519, 4.425, 2.828], [7.488, 9.778, 6.753], [5.573, 7.492, 8.845], [0.523, 9.771, 7.354], [3.938, 1.66, 2.312], [10.597, 2.502, 1.897], [10.38, 4.597, 4.598], [2.595, 4.485, 2.317], [9.108, 0.91, 9.82], [1.646, 9.383, 1.917], [3.494, 4.497, 8.388], [2.283, 6.844, 10.56], [4.708, 4.231, 4.774], [1.867, 1.783, 4.923], [4.637, 9.943, 0.06], [8.087, 4.726, 9.206], [0.533, 4.221, 9.618], [4.174, 9.421, 4.368], [9.353, 8.087, 4.494], [6.854, 7.752, 2.066], [1.888, 1.3, 10.273], [10.586, 6.344, 7.321], [9.415, 1.515, 5.262], [9.986, 6.294, 1.605], [8.87, 8.318, 9.501], [4.102, 0.282, 7.533], [9.196, 10.47, 2.268], [5.217, 5.139, 0.488], [6.222, 2.169, 10.128]], "O": [[4.694, 9.282, 8.783], [0.002, 2.471, 10.404], [9.494, 4.294, 2.219], [10.023, 4.434, 8.033], [8.792, 1.583, 1.266], [2.441, 9.819, 7.476], [3.563, 8.02, 5.649], [10.345, 1.253, 3.466], [3.494, 6.073, 1.312], [0.452, 8.049, 5.921], [3.2, 1.556, 6.294], [6.923, 3.839, 0.707], [7.587, 8.003, 5.678], [3.067, 0.198, 1.171], [5.363, 8.562, 3.137], [8.093, 2.688, 9.304], [1.217, 5.494, 5.938], [1.673, 5.769, 8.762], [0.556, 0.386, 1.236], [3.414, 2.936, 3.874], [2.055, 2.532, 1.405], [9.102, 9.785, 0.295], [8.638, 3.504, 4.492], [5.526, 10.123, 6.191], [5.409, 1.066, 1.027], [8.48, 6.508, 3.104], [2.982, 8.663, 0.272], [2.226, 3.126, 9.139], [5.693, 1.868, 8.014], [0.57, 0.561, 5.945], [2.627, 0.333, 3.652], [3.34, 5.514, 3.987], [8.034, 9.05, 3.054], [4.938, 3.772, 9.532], [5.626, 6.542, 7.15], [4.239, 3.632, 1.52], [4.032, 6.208, 9.484], [10.553, 9.116, 3.109], [6.07, 2.985, 3.18], [1.206, 5.118, 0.83], [0.247, 2.938, 5.668], [8.564, 6.455, 8.053], [5.143, 0.67, 3.732], [6.624, 5.988, 9.804], [1.049, 3.57, 3.383], [5.984, 2.466, 5.523], [0.569, 0.416, 9.069], [7.794, 0.994, 3.944], [9.105, 10.07, 8.198], [7.214, 8.559, 8.371], [9.327, 6.114, 5.609], [6.482, 5.197, 4.634], [0.725, 7.724, 0.947], [0.059, 7.975, 8.612], [8.506, 7.394, 0.684], [3.745, 0.9, 9.479], [7.195, 4.087, 7.263], [5.867, 8.33, 0.355], [0.505, 6.311, 3.454], [7.077, 0.419, 9.778], [6.183, 5.846, 2.123], [9.096, 9.949, 5.507], [4.028, 4.29, 6.563], [7.949, 1.42, 6.746], [9.564, 5.277, 10.421], [2.621, 8.376, 3.329]], "Si": [[6.756, 2.522, 6.994], [6.36, 1.661, 4.1]]}}, "run_times": ["melt and quench on the learned potential PET-MAD-S 1.6 (with VASP's single points, to correct its pressure), 6 runs (99 to 102 atoms): 3,833 to 7,954 s each on 4 vCPUs (AMD EPYC, Intel Xeon).", "r²SCAN+rVV10 relaxation in VASP, 6 runs (99 to 102 atoms): 247 to 1,957 s each on 16 vCPUs (AMD EPYC, Intel Xeon).", "r²SCAN response to a field in VASP, 4 runs (99 to 102 atoms): 782 to 1,871 s each on 16 vCPUs (AMD EPYC, Intel Xeon).", "r²SCAN+rVV10 force constants in VASP, 4 runs (99 to 102 atoms): 548 to 864 s each on 16 vCPUs (AMD EPYC, Intel Xeon).", "r²SCAN+rVV10 elastic constants in VASP, 6 runs (99 to 102 atoms): 797 to 1,305 s each on 16 vCPUs (AMD EPYC, Intel Xeon).", "HSE06 levels in VASP, 4 runs (99 to 102 atoms): 162 to 339 s each on 16 vCPUs (AMD EPYC, Intel Xeon).", "r²SCAN optical spectrum in VASP, 4 runs (99 to 102 atoms): 658 to 881 s each on 16 vCPUs (AMD EPYC, Intel Xeon)."]}